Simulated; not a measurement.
{"series": "Si between two crystals of Cu(111)", "what_changes": "its amount", "about": "These values are gathered from the members' own records, and the series may have further members that aren't given here. A pair of members is compared in the methods that have both. The methods disagree on it if two put it in opposite orders, each by more than any stated margin, and it's otherwise too close to tell if one is within that margin. Signs are counted likewise. A percentage is null where the mean size is within the margin. Agreement between methods doesn't show that they're right.", "quantities": [{"quantity": "the specific resistance at 300 K, in fΩ m²", "methods_and_checks": ["Landauer transmission at zero bias between perfect leads, by plane-wave DFT, with every method on one structure. The value is 1/G − (1/G₁ + 1/G₂)/2, where G₁ and G₂ are the ballistic conductances of the two leads alone. A join with foreign atoms is in the lowest form that was found with the conductors' faces free to rearrange, and not as a process would leave it. Leads of one conductor are aligned or twinned, so their clean join has no ordinary grain boundary and little or no resistance, whereas two conductors' has its own. Its values can differ twofold between nearly tied forms, or between repeats. This method missed its lab check. On sharp joins of 27 pairs of elemental metals, the main method differed from the resistances measured in cold, mostly sputtered multilayers by a factor of 1.8 on average, with 16 too high, and several off by over threefold. A magnet counted by a quarter of the sum of its two spins' resistances. Without the 4 pairs that mix most in those samples the mean factor was 1.6. Where two pairs' measurements differ by over 75%, it ordered them rightly 83% of the time. Through a layer of h-BN it was many orders of magnitude under the one measurement, whose transferred sheet may not have been in clean contact. We found no usable measurement for a conducting liner, a residue or a compound's join."], "members": [{"member": "about 3 Si atoms per nm²", "note": "It has 3.0 per nm². From the bottom up, the repeat's layers of atoms around the Si are 12 Cu / 12 Cu / 10 Cu + 2 Si / 12 Cu / 12 Cu, with 2.1, 2.1, 2.1 and 2.1 Å between their mean heights. The plane there that the fewest bonds between the leads' atoms cross has 83% as many as in the lower crystal, counting a bond as fading from 2.6 to 2.91 Å. Other forms, in r²SCAN: 0.156 (0.00 J/m² higher) and 0.14 (0.00 J/m² higher).", "r²SCAN": 0.135, "PBEsol": 0.127, "LAK": 0.147}, {"member": "about 7.5 Si atoms per nm²", "note": "It has 7.5 per nm². From the bottom up, the repeat's layers of atoms around the Si are 12 Cu / 12 Cu / 11 Cu + 1 Si / 8 Cu + 4 Si / 12 Cu / 12 Cu, with 2.1, 2.1, 2.1, 2.1 and 2.1 Å between their mean heights. The plane there that the fewest bonds between the leads' atoms cross has 61% as many as in the lower crystal, counting a bond as fading from 2.6 to 2.91 Å. Other forms, in r²SCAN: 0.29 (0.01 J/m² higher) and 0.248 (0.02 J/m² higher).", "r²SCAN": 0.29, "PBEsol": 0.276, "LAK": 0.309}, {"member": "about 12 Si atoms per nm²", "note": "It has 12.0 per nm². From the bottom up, the repeat's layers of atoms around the Si are 12 Cu / 12 Cu / 9 Cu + 3 Si / 10 Cu + 2 Si / 9 Cu + 3 Si / 12 Cu / 12 Cu, with 2.1, 2.1, 2.1, 2.1, 2.1 and 2.1 Å between their mean heights. The plane there that the fewest bonds between the leads' atoms cross has 58% as many as in the lower crystal, counting a bond as fading from 2.6 to 2.91 Å. Other forms, in r²SCAN: 0.411 (0.01 J/m² higher) and 0.411 (0.04 J/m² higher).", "r²SCAN": 0.41, "PBEsol": 0.388, "LAK": 0.439}], "agreement": {"margin": 0.02, "all methods": {"on_each_member's_sign": {"agree": 3, "disagree": 0}, "on_each_pair's_order": {"agree": 3, "disagree": 0}}, "PBEsol against r²SCAN": {"on_each_member's_sign": {"agree": 3, "disagree": 0}, "on_each_pair's_order": {"agree": 3, "disagree": 0}, "mean_difference": -0.0147, "mean_absolute_difference_as_percent_of_the_mean_size": 5.3, "mean_absolute_difference_in_changes_between_members_as_percent_of_their_mean_size": 5.1}, "LAK against r²SCAN": {"on_each_member's_sign": {"agree": 3, "disagree": 0}, "on_each_pair's_order": {"agree": 3, "disagree": 0}, "mean_difference": 0.02, "mean_absolute_difference_as_percent_of_the_mean_size": 7.2, "mean_absolute_difference_in_changes_between_members_as_percent_of_their_mean_size": 6.2}}}, {"quantity": "the least work of separation that was found, with the foreign atoms free to take either face, in J/m²", "methods_and_checks": ["Plane-wave DFT, at 0 K, with the other methods as single points. A join with foreign atoms is in the lowest form that was found with the conductors' faces free to rearrange, and not as a process would leave it. Leads of one conductor are aligned or twinned, so their clean join has no ordinary grain boundary and little or no resistance, whereas two conductors' has its own. Its values can differ twofold between nearly tied forms, or between repeats. The work of separation is the least that was found for a cut at the join, with the foreign atoms free to take any place on either face, so a fast crack may need more. The leads' atoms only relax after each such move, though that can rebuild a face. None comes from or goes to the bulk on parting, so the faces keep any vacancies of the join. Works of adhesion missed our lab check, on 12 similar pairs, nearly all with Cu. Clean cells at 0 K differed from the measurements, most of which were made hot, by 99% of their size on average (10 too high)."], "members": [{"member": "about 3 Si atoms per nm²", "note": "It has 3.0 per nm². From the bottom up, the repeat's layers of atoms around the Si are 12 Cu / 12 Cu / 10 Cu + 2 Si / 12 Cu / 12 Cu, with 2.1, 2.1, 2.1 and 2.1 Å between their mean heights. The plane there that the fewest bonds between the leads' atoms cross has 83% as many as in the lower crystal, counting a bond as fading from 2.6 to 2.91 Å.", "r²SCAN": 2.9, "PBEsol": 3.07, "RPBE": 2.08}, {"member": "about 7.5 Si atoms per nm²", "note": "It has 7.5 per nm². From the bottom up, the repeat's layers of atoms around the Si are 12 Cu / 12 Cu / 11 Cu + 1 Si / 8 Cu + 4 Si / 12 Cu / 12 Cu, with 2.1, 2.1, 2.1, 2.1 and 2.1 Å between their mean heights. The plane there that the fewest bonds between the leads' atoms cross has 61% as many as in the lower crystal, counting a bond as fading from 2.6 to 2.91 Å. On parting, 8 Cu of the leads moved by over 1 Å (up to 1.5), and the work includes whatever that rebuilding gains.", "r²SCAN": 2.47, "PBEsol": 2.7, "RPBE": 1.8}, {"member": "about 12 Si atoms per nm²", "note": "It has 12.0 per nm². From the bottom up, the repeat's layers of atoms around the Si are 12 Cu / 12 Cu / 9 Cu + 3 Si / 10 Cu + 2 Si / 9 Cu + 3 Si / 12 Cu / 12 Cu, with 2.1, 2.1, 2.1, 2.1, 2.1 and 2.1 Å between their mean heights. The plane there that the fewest bonds between the leads' atoms cross has 58% as many as in the lower crystal, counting a bond as fading from 2.6 to 2.91 Å. On parting, 6 Cu of the leads moved by over 1 Å (up to 2.6), and the work includes whatever that rebuilding gains.", "r²SCAN": 2.28, "PBEsol": 2.53, "RPBE": 1.69}], "agreement": {"margin": 0.05, "all methods": {"on_each_member's_sign": {"agree": 3, "disagree": 0}, "on_each_pair's_order": {"agree": 3, "disagree": 0}}, "PBEsol against r²SCAN": {"on_each_member's_sign": {"agree": 3, "disagree": 0}, "on_each_pair's_order": {"agree": 3, "disagree": 0}, "mean_difference": 0.217, "mean_absolute_difference_as_percent_of_the_mean_size": 8.5, "mean_absolute_difference_in_changes_between_members_as_percent_of_their_mean_size": 12.9}, "RPBE against r²SCAN": {"on_each_member's_sign": {"agree": 3, "disagree": 0}, "on_each_pair's_order": {"agree": 3, "disagree": 0}, "mean_difference": -0.693, "mean_absolute_difference_as_percent_of_the_mean_size": 27.2, "mean_absolute_difference_in_changes_between_members_as_percent_of_their_mean_size": 37.1}}}]}